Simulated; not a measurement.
{"series": "Capture at the (0/-1) level of Si on an anion's site, in several hosts", "what_changes": "the host", "about": "These values are gathered from the members' own records, and the series may have further members that aren't given here. A pair of members is compared in the methods that have both. The methods disagree on it if two put it in opposite orders, each by more than any stated margin, and it's otherwise too close to tell if one is within that margin. Signs are counted likewise. A percentage is null where the mean size is within the margin. Agreement between methods doesn't show that they're right.", "quantities": [{"quantity": "the level above the valence band, in eV", "methods_and_checks": ["DFT, in supercells of 120 to 224 sites, with the screened hybrid HSE06, r²SCAN with 1/ε∞ of exact exchange (DD-r²SCAN), the middle-range hybrid HISS and plain r²SCAN. Each has its own band edges and its own curves, along the line between the two charges' minima. A small v is a vacancy. HSE06's levels passed their lab check, missing 55 measured ones, mostly in Si, Ge and GaN, by 0.13 eV on average (10% of the gap), while HISS's and r²SCAN's failed it. HSE06's differences within a host missed by 0.14 eV, nearly their own mean size, its only three in oxides were about 0.4 eV too shallow, and no gate oxide or silicon nitride was checked."], "members": [{"member": "Si_P in zinc-blende InP", "HSE06": 0.19, "DD-r²SCAN": 0.24, "HISS": 0.29, "r²SCAN": 0.11}, {"member": "Si_P in zinc-blende GaP", "HSE06": 0.19, "DD-r²SCAN": 0.25, "HISS": 0.28}, {"member": "Si_N in wurtzite GaN", "HSE06": 1.76, "DD-r²SCAN": 1.99, "r²SCAN": 1.29}, {"member": "Si_N in wurtzite AlN", "HSE06": 2.93, "DD-r²SCAN": 3.48, "HISS": 3.42, "r²SCAN": 2.44}]}, {"quantity": "the mean of the two charges' relaxation energies, in eV", "methods_and_checks": ["DFT, in supercells of 120 to 224 sites, with the screened hybrid HSE06, r²SCAN with 1/ε∞ of exact exchange (DD-r²SCAN), the middle-range hybrid HISS and plain r²SCAN. Each has its own band edges and its own curves, along the line between the two charges' minima. A small v is a vacancy. These missed their lab check: 20 in HSE06, mostly in GaN, were too large by 0.17 eV on average (53% of their mean), as an offset and not a factor, though changes within a host were good to 28%."], "members": [{"member": "Si_P in zinc-blende InP", "note": "HSE06's, DD-r²SCAN's and HISS's rest on an extended curve.", "HSE06": 0.14, "DD-r²SCAN": 0.11, "HISS": 0.24, "r²SCAN": 0.06}, {"member": "Si_P in zinc-blende GaP", "note": "HSE06's, DD-r²SCAN's and HISS's rest on an extended curve.", "HSE06": 0.13, "DD-r²SCAN": 0.09, "HISS": 0.25}, {"member": "Si_N in wurtzite GaN", "HSE06": 0.53, "DD-r²SCAN": 0.54, "HISS": 0.6, "r²SCAN": 0.46}, {"member": "Si_N in wurtzite AlN", "HSE06": 0.69, "DD-r²SCAN": 0.72, "HISS": 0.74}]}, {"quantity": "the classical barrier to capturing an electron, in eV, where the level is in the gap and the curves give one under 2.5", "methods_and_checks": ["DFT, in supercells of 120 to 224 sites, with the screened hybrid HSE06, r²SCAN with 1/ε∞ of exact exchange (DD-r²SCAN), the middle-range hybrid HISS and plain r²SCAN. Each has its own band edges and its own curves, along the line between the two charges' minima. A small v is a vacancy. These missed their lab check: half of 16 in HSE06 were 0.12 to 2.3 eV where the measured activation energy is under 0.09, so a high one doesn't show that the real capture is slow."], "members": [{"member": "Si_P in zinc-blende InP", "note": "DD-r²SCAN's rests on an extended curve."}, {"member": "Si_P in zinc-blende GaP", "note": "HSE06's is over 2.5. HISS's rests on an extended curve."}, {"member": "Si_N in wurtzite GaN"}, {"member": "Si_N in wurtzite AlN"}]}, {"quantity": "the classical barrier to capturing a hole, in eV, where the level is in the gap and the curves give one under 2.5", "methods_and_checks": ["DFT, in supercells of 120 to 224 sites, with the screened hybrid HSE06, r²SCAN with 1/ε∞ of exact exchange (DD-r²SCAN), the middle-range hybrid HISS and plain r²SCAN. Each has its own band edges and its own curves, along the line between the two charges' minima. A small v is a vacancy. These missed their lab check: half of 16 in HSE06 were 0.12 to 2.3 eV where the measured activation energy is under 0.09, so a high one doesn't show that the real capture is slow."], "members": [{"member": "Si_P in zinc-blende InP", "note": "HSE06's, DD-r²SCAN's, HISS's and r²SCAN's rest on an extended curve.", "HSE06": 0.02, "DD-r²SCAN": 0.07, "HISS": 0.02, "r²SCAN": 0.02}, {"member": "Si_P in zinc-blende GaP", "note": "HSE06's, DD-r²SCAN's and HISS's rest on an extended curve.", "HSE06": 0.02, "HISS": 0.01}, {"member": "Si_N in wurtzite GaN", "note": "HSE06's, DD-r²SCAN's, HISS's and r²SCAN's rest on an extended curve."}, {"member": "Si_N in wurtzite AlN", "note": "HSE06's and r²SCAN's rest on an extended curve."}]}]}